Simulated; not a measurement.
{"formula": "Li5OsO5", "space_group": "C2/m", "property": "orbital make-up of the electronic states", "method": {"name": "r²SCAN, with Löwdin's projections of the states", "program": "our DFT code", "known_error": "In our tests on 61 crystals, our DFT code and VASP agreed within 0.05 eV on a centre and 1 point on a share nine times in ten, but another choice of orbitals often changes a share by 10 to 60% of itself, and typically moves a centre by 0.1 eV, or by 0.3 for an early metal's d and 0.7 for a metal's p."}, "notes": ["Our DFT code projects the states on free atoms' orbitals, made orthogonal by Löwdin's method, and our own script averages over energy, so counts and shares are approximate.", "A shell's centre is the mean energy of the middle 80% of its filled states, over all its element's atoms, and its marks are the means around their 10% and 90% points. Its count includes its share of the bonds, so a formally empty shell has one too.", "What a shell has below the lowest energy that is counted, as in the 2s bands of N, O and F, is left out, so its count can be short.", "Energies are from the valence-band top, and states are counted down to −12 eV. A shell may have gaps between its marks, so its centre is a mean and needn't be a level. Weight in a distant band can pull a mark far out, and the centre too.", "The shares of the highest filled and the lowest empty state are means over any states that are degenerate with them. Those within 0.3 eV can differ, since a flatter band nearby can outweigh that state.", "The rest of the states lies in shells that aren't named, such as most elements' outer s, or in no orbital, as between the atoms. Most metals' empty p shells aren't projected on, so their neighbours' counts and shares take in part of that weight.", "These states are calculated without spin–orbit coupling, which would split Os 5d.", "The remaining notes are on the crystal's structure and ground state.", "With spin–orbit coupling a gap in r²SCAN is usually too narrow, so it needn't be nearer the real one than the gap without.", "The magnetic orders were compared without spin–orbit coupling, which is strong on Os, and can change which is lowest.", "r²SCAN can choose the wrong magnetic order, or give one to a crystal that really has none."], "caution": "The crystal's structure or ground state is in some doubt; see the notes after the results.", "structure": {"cell": {"a": 9.688, "b": 3.847, "c": 5.792, "beta": 108.29}, "sites": [["Li", "2a", 0, 0, 0], ["Li", "4i", 0.2862, 0, 0.1522], ["Li", "4i", 0.305, 0, 0.6403], ["Os", "2c", 0, 0, 0.5], ["O", "2d", 0, 0.5, 0.5], ["O", "4i", 0.1457, 0, 0.3257], ["O", "4i", 0.1539, 0, 0.8191]], "relaxed_in": "r²SCAN", "starting_structure": "a calculated one, made by putting other elements into a structure from the Materials Project or the Crystallography Open Database and relaxing it with the learned potential PET-OMat"}, "values": {"filled_shells": {"Os 5d": {"electrons_per_atom": 5.3, "centre_eV": -4.46, "lower_mark_eV": -7.1, "upper_mark_eV": -0.2}, "O 2p": {"electrons_per_atom": 5.2, "centre_eV": -3.52, "lower_mark_eV": -6.2, "upper_mark_eV": -1.5}}, "shares_within_0.3_eV_of_the_valence_band_top_percent": {"O 2p": 49, "Os 5d": 47, "the rest": 5}, "shares_within_0.3_eV_of_the_conduction_band_bottom_percent": {"Os 5d": 65, "O 2p": 30, "the rest": 6}, "shares_of_the_highest_filled_state_percent": {"O 2p": 51, "Os 5d": 45, "the rest": 4}, "shares_of_the_lowest_empty_state_percent": {"Os 5d": 66, "O 2p": 29, "the rest": 5}}, "ground_state": {"method": "r²SCAN", "program": "our DFT code", "energy_above_hull_meV_per_atom": 0, "magnetic_order": "antiferromagnetic"}, "notes_on_the_results": {"notes": ["The remaining notes are on the crystal's structure and ground state.", "Without a U, the gap in r²SCAN of a compound with moments on an open d shell can be several times too narrow."]}, "run_times": {"this_property": ["Our DFT code, r²SCAN single point with density of states (22 atoms, 100 k-points, 1,080-point k-mesh for the density of states, spin-polarised): 1.8 min on 16 vCPUs (Intel Xeon)."]}}